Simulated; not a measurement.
{"formula": "K3RuBr6", "space_group": "P2_1/c", "property": "magnetic ground state among collinear orders", "method": {"name": "r²SCAN+rVV10", "program": "dft", "known_error": "On insulators without a U in our tests, it told rightly whether a magnet has a net moment or is an antiferromagnet in 124 of 135, missed measured ordered moments by 0.4 μB on average, and gave an order to 9 of 22 that really have none. Its competing phases and elements may have used any of our builds. Put on one zero, their energies agreed within 0.13 meV per atom in nine of ten, but about one magnetic run in fifty ended in another state."}, "notes": ["The moments are spins alone, and a site's is that within a sphere whose radius is about 0.4 of its atom's shortest bond. That holds only a third to three quarters of a 4d or 5d ion's spin.", "Without a U, the gap in r²SCAN+rVV10 of a compound with moments on an open d shell can be several times too narrow."], "caution": "Some of these results are doubtful; see the notes after them.", "structure": {"cell": {"a": 7.21, "b": 8.007, "c": 12.924, "beta": 122.9}, "sites": [["K", "2a", 0, 0, 0], ["K", "4e", 0.2971, 0.0953, 0.7593], ["Ru", "2d", 0.5, 0, 0.5], ["Br", "4e", 0.1745, 0.0227, 0.2807], ["Br", "4e", 0.2607, 0.6573, 0.0547], ["Br", "4e", 0.4051, 0.2222, 0.0536]], "relaxed_in": "r²SCAN+rVV10", "starting_structure": "a calculated one from the Alexandria database"}, "values": {"magnetic_order": "antiferromagnetic", "kind_of_order_is_decided_in_this_method": false, "net_moment_μB_per_formula_unit": 0.0, "site_moments_μB": {"Ru": [0.79, -0.79]}, "list_of_orders": [{"order": "the ground state's order (spins opposed in all of the Ru–Ru pairs at 7.21 Å and none at 7.60 Å)", "energy_meV_per_magnetic_atom": -0.6}, {"order": "spins opposed in all of the Ru–Ru pairs at 7.21 Å and half at 7.60 Å", "energy_meV_per_magnetic_atom": -0.4}, {"order": "spins opposed in all of the Ru–Ru pairs at 7.21 Å and all at 7.60 Å", "energy_meV_per_magnetic_atom": -0.3}, {"order": "parallel spins", "energy_meV_per_magnetic_atom": 0}]}, "ground_state": {"method": "r²SCAN+rVV10", "program": "dft", "energy_above_hull_meV_per_atom": 35}, "notes_on_the_results": {"notes": ["By their coarse meshes of k-points, the list's energies can be several meV off.", "The magnetic order is undecided, since the lowest states are too close to rank with confidence. One of them has a net moment of 1.0 μB per formula unit, and the values are for another. Spins are opposed in all of the Ru–Ru pairs at 7.21 Å and in none at 7.60 Å. The spins form alternating (100) layers, 6.1 Å apart. With its spins parallel, the net moment is 1.00 μB per formula unit, which counts the spin outside the spheres too. The spins lie 7.2 Å or more apart and hardly couple, so they would be paramagnetic at all but the lowest temperatures.", "This is the lowest state found from seven collinear starts. The list's distances and energies, per Ru, are from rougher runs with fewer k-points, on the structure relaxed from parallel spins. With the full k-points, and relaxed only where that promised a gain, this state lies 0.6 meV per Ru below parallel spins. Relaxing this order promised next to no gain, so its structure is the one to which the parallel start relaxed. The gap depends on the order: in r²SCAN+rVV10 and on the same k-points, another state, with a net moment of 1.0 μB per formula unit, has a gap that is 0.09 eV narrower. The list leaves out further states, from +0.3 up.", "The ground state leaves out spin–orbit coupling, which is strong on Ru, and can change or remove the moments, and with them the order and any gap."]}}